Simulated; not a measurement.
{"formula": "AgSnTeSe4", "space_group": "Imma", "property": "plasma frequency and Fermi velocity", "method": {"name": "r²SCAN+rVV10", "program": "The DFT code and BoltzTraP2 26.3.1", "known_error": "In our tests on 28 metals, its plasma frequencies missed the measured ones by 13% in the median and were mostly too high, most of all in the magnets Fe and FeSn, at 1.7 and 2.6 times the measured."}, "notes": ["BoltzTraP2 interpolated the bands from 102 irreducible k-points. The sums over the Fermi surface are at 300 K, without spin–orbit coupling. The plasma frequency is Drude's, unscreened. All electrons are taken to have one mean free path λ, which isn't calculated. Correlations that make electrons heavier are left out."], "structure": {"cell": {"a": 8.097, "b": 8.717, "c": 10.645}, "sites": [["Ag", "4e", 0, 0.25, 0.6463], ["Sn", "4c", 0.25, 0.25, 0.25], ["Te", "4a", 0, 0, 0], ["Se", "8h", 0, 0.0286, 0.2622], ["Se", "8i", 0.2279, 0.25, -0.0119]], "relaxed_in": "r²SCAN+rVV10", "starting_structure": "a calculated one from the Alexandria database"}, "values": {"plasma_frequency_eV": 2.41, "rms_fermi_velocity_1e5_m_per_s": 4.04, "resistivity_times_mean_free_path_1e-16_ohm_m2": 36.0, "lowest_plasma_frequency_eV": 1.76, "highest_plasma_frequency_eV": 3.22, "resistivity_times_mean_free_path_along_best_axis_1e-16_ohm_m2": 20.1, "resistivity_times_mean_free_path_along_worst_axis_1e-16_ohm_m2": 63.2}, "ground_state": {"method": "r²SCAN+rVV10", "program": "dft", "energy_above_hull_meV_per_atom": 89, "magnetic_order": "none"}, "notes_on_the_results": {"notes": ["The plasma frequency is 3.22 eV along b, 1.98 along a and 1.76 along c, with a root mean square of 2.41. On their own k-mesh, these sums have 0.36 states per eV and atom at the Fermi level.", "The resistivity times λ is 20.1 × 10⁻¹⁶ Ω m² along b, 56.4 along a and 63.2 along c, with a harmonic mean of 36.0."]}, "run_times": {"this_property": ["r²SCAN+rVV10 single point with band energies, 3 runs (14 atoms, 5×5×5 k-mesh): from 18 s (bands at 38 k-points) to 35 s (bands at 320 k-points) on 16 vCPUs (AMD EPYC), summing to 74 s.", "BoltzTraP2, band interpolation and Boltzmann transport, 2 runs (14 atoms, 4 bands): 3 s (38 irreducible k-points) and 3 s (102 irreducible k-points) on 4 vCPUs (AMD EPYC).", "Together these used 20 vCPU-minutes."]}}